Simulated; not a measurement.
{"formula": "SrEu(CN2)I2", "space_group": "Cm", "property": "magnetic ground state among collinear orders", "method": {"name": "r²SCAN", "program": "dft", "known_error": "On compounds whose moments are Eu's in our tests, it told rightly whether a magnet has a net moment or is an antiferromagnet in 40 of 65, gave a net moment to 25 of the 51 antiferromagnets, and gave moments to all 6 that have no magnetic order. Its competing phases and elements may have used any of our builds. Put on one zero, their energies agreed within 0.13 meV per atom in nine of ten, but about one magnetic run in fifty ended in another state."}, "notes": ["The moments are spins alone, and a site's is that within a sphere whose radius is about 0.4 of its atom's shortest bond.", "The values with spin–orbit coupling rest on a further run, with no atom moved and the spins started along c. All the others leave it out.", "r²SCAN can make the volume of a compound of divalent Eu 5% too small.", "r²SCAN puts europium's filled 4f states too high, so the real gap may be much wider than r²SCAN's.", "With spin–orbit coupling a gap in r²SCAN is usually too narrow, so it needn't be nearer the real one than the gap without."], "caution": "Some of these results are doubtful; see the notes after them.", "values": {"magnetic_order": "ferromagnetic", "kind_of_order_is_decided_in_this_method": false, "net_moment_μB_per_formula_unit": 7.0, "magnetisation_T": 0.4, "site_moments_μB": {"Eu": 6.79}, "with_spin_orbit": {"sizes_of_spin_moments_μB": {"Eu": 6.76}, "net_spin_moment_μB_per_formula_unit": 6.98}, "without_it_on_the_same_k_points": {"sizes_of_spin_moments_μB": {"Eu": 6.79}, "net_spin_moment_μB_per_formula_unit": 7.0}, "list_of_orders": [{"order": "parallel spins", "energy_meV_per_magnetic_atom": 0}, {"order": "spins opposed in none of the Eu–Eu pairs at 4.34 Å, none at 5.29 Å and all at 9.76 Å", "energy_meV_per_magnetic_atom": 0.0}, {"order": "spins opposed in none of the Eu–Eu pairs at 4.34 Å, half at 5.29 Å and none at 9.76 Å", "energy_meV_per_magnetic_atom": 1.1}, {"order": "spins opposed in none of the Eu–Eu pairs at 4.34 Å, all at 5.29 Å and none at 9.76 Å", "energy_meV_per_magnetic_atom": 2.1}, {"order": "spins opposed in all of the Eu–Eu pairs at 4.34 Å, half at 5.29 Å and all at 9.76 Å", "energy_meV_per_magnetic_atom": 3.7}]}, "structure": {"cell": {"a": 9.66, "b": 4.337, "c": 9.756, "beta": 95.38}, "sites": [["Sr", "2a", 0, 0, 0], ["Eu", "2a", 0.3721, 0, 0.6687], ["C", "2a", 0.6855, 0, 0.8323], ["N", "2a", 0.5667, 0, 0.8683], ["N", "2a", 0.8044, 0, 0.7966], ["I", "2a", 0.0566, 0, 0.5108], ["I", "2a", 0.3159, 0, 0.1628]], "relaxed_in": "r²SCAN", "starting_structure": "a calculated one from the Open Quantum Materials Database"}, "ground_state": {"method": "r²SCAN", "program": "dft", "energy_above_hull_meV_per_atom": 1}, "notes_on_the_results": {"notes": ["By their coarse meshes of k-points, the list's energies can be several meV off.", "The crystal's relaxation moved far from the starting structure.", "The magnetic order is undecided, since the lowest states are too close to rank with confidence. One of them has opposed spins and no net moment, and the values are for another.", "This is the lowest state found from 11 collinear starts. The list's distances and energies, per Eu, are from rougher runs with fewer k-points, on the structure relaxed from parallel spins. With the full k-points, and relaxed only where that promised a gain, the best other state lies within 0.1 meV per Eu of it. The gap depends on the order: in r²SCAN and on the same k-points, another state, with opposed spins and no net moment, has a gap that is 0.07 eV wider. The list leaves out further states, from +2.1 up."]}}